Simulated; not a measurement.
{"formula": "SrThN2", "space_group": "P6_3/mmc", "property": "relaxed structure and formation energy", "method": {"name": "r²SCAN", "program": "our DFT code", "known_error": "On compounds other than oxides and halides in our tests, it missed measured formation enthalpies by 0.06 eV per atom and volumes by 1.6% on average. Its competing phases and elements may have used any of our builds. Put on one zero, their energies agreed within 0.13 meV per atom in nine of ten, but about one magnetic run in fifty ended in another state."}, "notes": ["A learned potential took the relaxation's first steps, and DFT finished it. No distortion of lower symmetry was looked for, except any that an order of spins or orbitals brings, so the crystal may be unstable against one.", "The values with spin–orbit coupling rest on a further run, with no atom moved. All the others leave it out. In our tests on ThN and ThTe, the coupling raised the formation energy by 0.01 eV per atom in our DFT code, but by 0.06 and 0.03 in VASP.", "The hull is built from a list of measured and predicted phases of these elements, in the same method. Most of those were relaxed by a learned potential and then loosely by DFT, which in a few left the potential's cell as it was.", "In our tests the cohesive energies of Th to Cm missed by up to 1 eV per atom.", "The formation energy is relative to fcc Sr (ferromagnetic in r²SCAN, unlike the real metal; the moments lower that metal by about 8 meV per Sr atom), fcc Th and N₂ molecules.", "Thorium has no stable isotope, so this crystal is radioactive.", "The gap in r²SCAN is typically 20 to 30% too narrow, by our tests.", "With spin–orbit coupling a gap in r²SCAN is usually too narrow, so it needn't be nearer the real one than the gap without."], "values": {"formation_energy_eV_per_atom": -1.514, "energy_above_hull_meV_per_atom": 21, "cohesive_energy_eV_per_atom": 5.84, "band_gap_eV": 1.21, "gap_is_direct": false, "least_direct_gap_eV": 1.4, "density_g_per_cm3": 7.9, "volume_Å3_per_atom": 18.27, "magnetic_order": "none", "formation_energy_with_spin_orbit_eV_per_atom": -1.516, "band_gap_with_spin_orbit_eV": 1.11, "least_direct_gap_with_spin_orbit_eV": 1.14, "dimensions_of_bonding": 3, "is_polar": false, "nearest_neighbours_Å": {"Th–N": 2.5, "Sr–N": 2.79}, "neighbours": {"Sr": "6 N at 2.79 Å [SrN₆ trigonal prism]", "Th": "6 N at 2.50 Å and 6 Th at 3.71 Å [ThN₆ octahedron, angles 84 to 96°]", "N": "3 Th at 2.50 Å and 3 Sr at 2.79 Å"}, "shortest_distances_of_other_pairs_Å": {"Sr–Sr": 3.71, "Sr–Th": 3.74}, "lowest_mixture_of_other_formulas": [{"formula": "Th3N4", "space_group": "R-3m", "share_of_atoms": 0.583, "formation_energy_eV_per_atom": -1.84, "structure_is_from": "the Materials Project"}, {"formula": "Sr2N", "space_group": "R-3m", "share_of_atoms": 0.25, "formation_energy_eV_per_atom": -0.683, "structure_is_from": "the Materials Project"}, {"formula": "SrN", "space_group": "C2/m", "share_of_atoms": 0.167, "formation_energy_eV_per_atom": -0.679, "structure_is_from": "the Materials Project"}], "energy_above_that_mixture_meV_per_atom": -156}, "structure": {"cell": {"a": 3.707, "c": 12.281}, "sites": [["Sr", "2c", "1/3", "2/3", 0.25], ["Th", "2a", 0, 0, 0], ["N", "4f", "1/3", "2/3", 0.6046]], "relaxed_in": "r²SCAN", "before_relaxation": {"source": "a calculated one from the Alexandria database", "space_group": "P6_3/mmc", "cell": {"a": 3.719, "c": 12.312}, "sites": [["Sr", "2c", "1/3", "2/3", 0.25], ["Th", "2a", 0, 0, 0], ["N", "4f", "1/3", "2/3", 0.6041]]}}, "notes_on_the_results": {"notes": ["Through its 6 N, Sr shares edges with 6 Sr and 6 Th, and corners with 6 Th. Through its 6 N, Th shares edges with 6 Sr and 6 Th, and corners with 6 Sr.", "The crystal lies 21 meV per atom above another structure of this formula, one built by analogy with a form of SrCeN₂, in space group R-3m. That structure has a formation energy of −1.535 eV per atom and 18.3 Å³ per atom, and is listed with 4 atoms in its primitive cell. On its own mesh of k-points, that structure's gap is 1.2 eV in r²SCAN.", "The relaxed crystal is itself among the listed phases, one built by analogy with a form of BaThN₂.", "No moments survive from a start with parallel spins.", "The band gap is indirect, from K to M. The least direct gap lies at M."]}, "run_times": {"relaxation_and_ground_state": ["The learned potential PET-MAD, first guess at the structure, which DFT may not use (8 atoms): 10 s on 4 vCPUs (AMD EPYC).", "Our DFT code, r²SCAN single point, 3 runs (8 atoms): from 7 s (54 k-points) to 14 s (72 k-points, spin-polarised) on 4 vCPUs (Intel Xeon), summing to 32 s.", "Our DFT code, r²SCAN relaxation (8 atoms, 72 k-points, 6 steps): 16 s on 4 vCPUs (Intel Xeon).", "Our DFT code, r²SCAN single point with band energies, 2 runs (8 atoms, 72 k-points): 8 s (bands at 25 k-points) and 18 s (bands at 64 k-points) on 4 vCPUs (Intel Xeon).", "Our DFT code, r²SCAN+SOC single point with band energies (8 atoms, 54 k-points, bands at 9 k-points): 22 s on 4 vCPUs (Intel Xeon).", "Our DFT code, r²SCAN+SOC single point with band energies (8 atoms, 54 k-points, with a search for the band edges over many further k-points): 7 s on 16 vCPUs (Intel Xeon).", "Together these used 8.9 vCPU-minutes."]}}